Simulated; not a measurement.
{"formula": "Ta2Pt3S8", "space_group": "Pbam", "property": "electric field gradients and quadrupole couplings", "method": {"name": "r²SCAN", "program": "dft", "known_error": "In our tests on 74 crystals, 83 quadrupole couplings of various elements lay typically 10% from the measured ones, and within 25% four times in five, though small ones can be far off."}, "notes": ["The gradients are for atoms at rest. Vzz is the tensor's principal value of largest size. A coupling is the size of eQVzz/h, for the isotope's tabulated quadrupole moment Q (Stone, IAEA, INDC(NDS)-0833, 2021). A site's number counts its element's sites in the structure's order.", "Spin–orbit coupling is left out, which can move the gradients at and beside Pt and Ta. In our tests it moved some heavy elements' by next to nothing, and Bi's in Bi₂Se₃ by over half."], "caution": "Some of these results are doubtful; see the notes after them.", "values": {"sites": {"Pt1": {"Vzz_1e21_V_per_m2": null}, "Pt2": {"Vzz_1e21_V_per_m2": null}, "Ta": {"Vzz_1e21_V_per_m2": -16.0, "asymmetry": 0.71, "isotope": "181Ta", "quadrupole_coupling_size_MHz": 1229, "highest_NQR_line_MHz": 249}, "S1": {"Vzz_1e21_V_per_m2": 5.7, "asymmetry": 0.78, "Vzz_axis": "towards a neighbouring Pt", "isotope": "33S", "quadrupole_coupling_size_MHz": 9.57, "highest_NQR_line_MHz": 5.25}, "S2": {"Vzz_1e21_V_per_m2": 7.62, "asymmetry": 0.45, "Vzz_axis": "at 19° to its shortest bond (to Pt)", "isotope": "33S", "quadrupole_coupling_size_MHz": 12.8, "highest_NQR_line_MHz": 6.61}, "S3": {"Vzz_1e21_V_per_m2": -7.71, "asymmetry": 0.8, "Vzz_axis": "towards a neighbouring Ta", "isotope": "33S", "quadrupole_coupling_size_MHz": 12.9, "highest_NQR_line_MHz": 7.13}, "S4": {"Vzz_1e21_V_per_m2": -7.86, "asymmetry": 0.74, "Vzz_axis": "towards a neighbouring Ta", "isotope": "33S", "quadrupole_coupling_size_MHz": 13.2, "highest_NQR_line_MHz": 7.17}}}, "structure": {"cell": {"a": 10.618, "b": 14.634, "c": 3.46}, "sites": [["Pt", "2a", 0, 0, 0], ["Pt", "4g", 0.1416, 0.2751, 0], ["Ta", "4h", 0.199, 0.8761, 0.5], ["S", "4g", 0.0321, 0.8427, 0], ["S", "4g", 0.2204, 0.9982, 0], ["S", "4h", 0.0703, 0.372, 0.5], ["S", "4h", 0.2362, 0.7107, 0.5]], "relaxed_in": "r²SCAN", "starting_structure": "a calculated one from the Materials Project"}, "ground_state": {"method": "r²SCAN", "program": "dft", "energy_above_hull_meV_per_atom": 0, "magnetic_order": "none"}, "notes_on_the_results": {"notes": ["In 10²¹ V/m², Vzz comes out as +11.8 (asymmetry 0.61) at Pt1 and +8.78 (asymmetry 0.95) at Pt2. That isn't given as a value, since it's what is left of large parts that cancel, on which our codes have disagreed.", "By Löwdin's projections, S2's p orbital along the axis of Vzz holds 1.39 electrons, and the two across it 1.54 each on average; S3's p orbital along the axis of Vzz holds 1.56 electrons, and the two across it 1.42 each on average; S4's p orbital along the axis of Vzz holds 1.56 electrons, and the two across it 1.42 each on average. These counts move charge from anions to cations, so they compare only between sites with like neighbours, and to about 0.03 electron. In our tests an imbalance of under 0.2 electron followed the gradient poorly.", "Where the asymmetry is near 1, Vzz's sign and axis say little.", "The remaining notes are on the crystal's structure and ground state.", "At its size, the gap in r²SCAN is typically 20 to 40% too narrow, by our tests, and can be under half the real one."]}, "run_times": {"this_property": ["r²SCAN single point with electric field gradients (26 atoms, 84 k-points): 13 s on 16 vCPUs (AMD EPYC).", "r²SCAN single point (26 atoms, 84 k-points): 18 s on 16 vCPUs (AMD EPYC).", "Together these used 8.3 vCPU-minutes."]}}